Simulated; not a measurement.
{"formula": "Ca4BiSbS", "space_group": "Cmcm", "property": "Mössbauer parameters", "of": {"nucleus": "121Sb"}, "method": {"name": "r²SCAN+rVV10", "program": "dft", "known_error": "In our tests its isomer shifts missed 16 measured ones by 0.5 mm/s on average, and its quadrupole couplings missed 83 measured ones of various elements, three of them Sb's, by 10% in the median."}, "notes": ["The parameters are for atoms at rest. Velocities are for the γ ray of 37.13 keV. The coupling is eQVzz, for the ground level's tabulated quadrupole moment Q of −543 mb (Stone, IAEA, INDC(NDS)-0833, 2021).", "The isomer shift is against InSb, from the density at the nucleus by a straight line that is fitted to the measured shifts of 16 sites. In our tests that line put InSb itself at +0.47 mm/s, and not at zero. How well it ranks similar crystals hasn't been tested.", "Spin–orbit coupling is left out, which can move the gradients at and beside Bi and Sb. In our tests it moved some heavy elements' by next to nothing, and Bi's in Bi₂Se₃ by over half.", "The remaining notes are on the crystal's structure and ground state.", "Without spin–orbit coupling, the gap in r²SCAN+rVV10 of a compound of Pb, Bi or Po can be far wider than the real one, as it is in PbTe and Bi₂Te₃.", "With spin–orbit coupling a gap in r²SCAN+rVV10 is usually too narrow, so it needn't be nearer the real one than the gap without."], "values": {"sites": {"Sb": {"isomer_shift_mm_per_s": 1.37, "quadrupole_coupling_mm_per_s": 4.87, "Vzz_1e21_V_per_m2": -11.1, "asymmetry": 0.04, "Vzz_axis": "along b (towards a neighbouring Ca)"}}}, "structure": {"cell": {"a": 7.269, "b": 16.442, "c": 7.266}, "sites": [["Ca", "4c", 0, 0.0736, 0.25], ["Ca", "4c", 0, 0.4229, 0.25], ["Ca", "8d", 0.25, 0.25, 0], ["Bi", "4c", 0, 0.6135, 0.25], ["Sb", "4c", 0, 0.8842, 0.25], ["S", "4c", 0, 0.2486, 0.25]], "relaxed_in": "r²SCAN+rVV10", "starting_structure": "a calculated one from the Alexandria database"}, "ground_state": {"method": "r²SCAN+rVV10", "program": "dft", "energy_above_hull_meV_per_atom": 81, "magnetic_order": "none"}, "notes_on_the_results": {"notes": ["By Löwdin's projections, Sb's valence shell holds 1.63 s and 4.32 p electrons, of which the p orbital along the axis of Vzz holds 1.47 electrons, and the two across it 1.43 each on average. These counts move charge from anions to cations, so they compare only between sites with like neighbours, and to about 0.03 electron. In our tests an imbalance of under 0.2 electron followed the gradient poorly. In a few test crystals an s electron was worth about −19 mm/s of shift, and a p electron +1."]}, "run_times": {"this_property": ["r²SCAN+rVV10 single point with electric field gradients (14 atoms, 90 k-points): 31 s on 4 vCPUs (AMD EPYC).", "r²SCAN+rVV10 single point (14 atoms, 90 k-points): 46 s on 4 vCPUs (AMD EPYC).", "Together these used 5.1 vCPU-minutes."]}}